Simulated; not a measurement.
{"formula": "PbP7", "space_group": "P2_1/c", "property": "band gap", "method": {"name": "HSE06, without phonons or spin–orbit coupling, but for the values that name the coupling", "program": "dft", "known_error": "In our tests on 150 semiconductors to which it gave 1 to 4 eV, HSE06 missed the measured gap by 0.3 eV on average, and was up to about 1 eV too narrow in ionic ones."}, "notes": ["HSE06's band edges were sought on its k-mesh, at points where the ground state's bands lie at or near their edges, and where its own levels pointed to a narrower gap. So a place that symmetry doesn't fix is usually taken from those bands, and is only rough.", "The change that spin–orbit coupling makes to the gap is from HSE06 made self-consistent with it.", "In our tests on 16 gaps under 4 eV, HSE06 with the coupling was 0.2 eV narrower than measured on average, and it can be 1 eV narrower in an ionic crystal.", "Coordinates of k are in the reciprocal axes of the conventional cell."], "caution": "The crystal's structure or ground state is in some doubt; see the notes after the results.", "values": {"band_gap_eV": 1.34, "gap_type": "indirect", "valence_top_at": "zone-boundary point k = (0.5, 0, 0)", "conduction_bottom_at": "Γ", "least_direct_gap_eV": 1.7, "least_direct_gap_at": "near k = (0.12, 0.03, 0)", "band_gap_with_spin_orbit_eV": 1.21, "least_direct_gap_with_spin_orbit_eV": 1.54}, "structure": {"cell": {"a": 9.772, "b": 6.874, "c": 12.757, "beta": 122.73}, "sites": [["Pb", "4e", 0.1979, 0.0182, 0.4368], ["P", "4e", 0.0397, 0.098, 0.8213], ["P", "4e", 0.0507, 0.0857, 0.0868], ["P", "4e", 0.2648, 0.571, 0.4032], ["P", "4e", 0.2954, 0.5499, 0.6882], ["P", "4e", 0.3616, 0.0694, 0.8002], ["P", "4e", 0.4004, 0.0845, 0.0878], ["P", "4e", 0.4134, 0.1215, 0.361]], "relaxed_in": "r²SCAN", "starting_structure": "a calculated one from the Materials Project"}, "ground_state": {"method": "r²SCAN", "program": "dft", "energy_above_hull_meV_per_atom": 0, "band_gap_eV": 1.0, "band_gap_with_spin_orbit_eV": 0.89, "magnetic_order": "none"}, "notes_on_the_results": {"notes": ["The remaining notes are on the crystal's structure and ground state.", "Another structure of this formula, one built by analogy in space group P1, is large and not calculated here, and lies about 8 meV per atom below the crystal by learned potentials' estimate. That is too little for an estimate to count, so the energy above the hull may be too low. The estimate rests on a structure that a learned potential relaxed, and DFT didn't."]}, "run_times": {"this_property": ["HSE06 single point with band energies (32 atoms, 18 k-points, bands at 7 k-points): 55 s on 32 vCPUs (AMD EPYC).", "HSE06 single point with band energies (32 atoms, 9 k-points, bands at 3 k-points): 31 s on 16 vCPUs (AMD EPYC).", "HSE06+SOC single point with band energies (32 atoms, 9 k-points, bands at 3 k-points): 4.6 min on 16 vCPUs (AMD EPYC).", "Together these used 1.9 vCPU-hours."]}}